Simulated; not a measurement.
{"formula": "RbK2AgF4", "space_group": "Cmcm", "property": "band gap", "method": {"name": "HSE06, without phonons or spin–orbit coupling, but for the values that name the coupling", "program": "dft"}, "notes": ["Coordinates of k are in the reciprocal axes of the conventional cell."], "values": {"band_gap_eV": 4.57, "gap_type": "direct", "valence_top_at": "Γ", "conduction_bottom_at": "Γ", "least_direct_gap_eV": 4.57, "band_gap_with_spin_orbit_eV": 4.49}, "structure": {"cell": {"a": 3.806, "b": 12.881, "c": 12.827}, "sites": [["Rb", "4c", 0, 0.1279, 0.25], ["K", "8f", 0, 0.3722, 0.0426], ["Ag", "4c", 0, 0.865, 0.25], ["F", "4a", 0, 0, 0], ["F", "4c", 0, 0.4649, 0.25], ["F", "8f", 0, 0.2585, 0.6222]], "relaxed_in": "r²SCAN", "starting_structure": "a calculated one from the Alexandria database"}, "ground_state": {"method": "r²SCAN", "program": "dft", "energy_above_hull_meV_per_atom": 58, "band_gap_eV": 3.16, "magnetic_order": "none"}, "notes_on_the_results": {"notes": ["The valence bands are as high at the zone-boundary point k = (0, 1, 0), to within 0.01 eV.", "The gap with spin–orbit coupling is HSE06's, less the 0.08 eV that the coupling takes from the gap in r²SCAN on this structure."], "on_the_method": {"known_error": "In our tests on ten ionic halides to which it gave 4 to 6 eV, HSE06 was 1.1 to 2.6 eV narrower than the measured band gap."}}, "run_times": {"this_property": ["HSE06 single point with band energies (16 atoms, 20 k-points, bands at 4 k-points): 21 s on 16 vCPUs (Intel Xeon).", "r²SCAN+SOC single point with band energies (16 atoms, 40 k-points, with a search for the band edges over many further k-points): 20 s on 16 vCPUs (Intel Xeon).", "Together these used 11 vCPU-minutes.", "Of these, the runs added for a study of the band edges with spin–orbit coupling (methods run: r²SCAN+SOC) used 5.3 vCPU-minutes.", "A calculation may also rest on runs that weren't added for it."]}}